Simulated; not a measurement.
{"formula": "BaSrSi4O4N4", "space_group": "P1", "property": "elastic stiffness", "method": {"name": "r²SCAN, from the stresses under strains of about 1% with the atoms relaxed, at 0 K", "program": "dft", "known_error": "In our tests of r²SCAN on semiconductors and insulators without moments, the bulk modulus was typically 6% from the measured one (167 crystals), and the shear modulus 4%, mostly too high (57)."}, "notes": ["The constants are the independent ones, in Voigt's notation, with x along a and y in the plane of a and b.", "The first three moduli are a polycrystal's, as Hill's means of Reuss's and Voigt's bounds, and they give the sound speeds and the Debye temperature. The hydrostatic bulk modulus is a single crystal's, in the limit of zero pressure. The minimum conductivity is Cahill's estimate of what vibrations alone would carry in the same solid fully disordered, at high temperature, and isn't the crystal's.", "An elastically stable crystal can still have unstable vibrations.", "The remaining notes are on the crystal's structure and ground state.", "The gap in r²SCAN is typically 20 to 30% too narrow, by our tests."], "caution": "Some of these results are doubtful; see the notes after them.", "values": {"bulk_modulus_GPa": 102, "shear_modulus_GPa": 52.6, "young_modulus_GPa": 134, "poisson_ratio": 0.28, "elastically_stable": true, "elastic_constants_GPa": {"C11": 197, "C12": 72.0, "C13": 63.8, "C22": 236, "C23": 28.3, "C33": 238, "C44": 76.4, "C55": 36.5, "C66": 44.1, "C14": 27.3, "C15": 9.3, "C16": 11.1, "C24": -20.8, "C25": 13.5, "C26": 38.2, "C34": -14.2, "C35": 37.4, "C36": 17.6, "C45": 11.0, "C46": 7.6, "C56": 18.5}, "density_g_per_cm3": 4.05, "hydrostatic_bulk_modulus_GPa": 92.4, "bulk_modulus_bounds_GPa": [92.4, 111], "shear_modulus_bounds_GPa": [39.9, 65.2], "universal_anisotropy_index": 3.4, "bulk_over_shear_modulus": 1.94, "young_moduli_along_x_y_z_GPa": [140, 163, 168], "linear_compressibilities_along_x_y_z_per_TPa": [2.3, 4.19, 4.34], "longitudinal_sound_speed_km_per_s": 6.51, "transverse_sound_speed_km_per_s": 3.6, "mean_sound_speed_km_per_s": 4.01, "debye_temperature_K": 503, "minimum_lattice_thermal_conductivity_W_per_m_K": 1.4}, "structure": {"cell": {"a": 7.294, "b": 7.283, "c": 7.281, "alpha": 82.16, "beta": 80.98, "gamma": 81.03}, "sites": [["Ba", "1a", 0, 0, 0], ["Ba", "1a", 0.1111, 0.9918, 0.474], ["Sr", "1a", 0.1237, 0.47, 0.9653], ["Sr", "1a", 0.9845, 0.5264, 0.5078], ["Si", "1a", 0.4462, 0.6519, 0.2044], ["Si", "1a", 0.4553, 0.1535, 0.7071], ["Si", "1a", 0.4552, 0.5555, 0.606], ["Si", "1a", 0.4639, 0.0611, 0.1043], ["Si", "1a", 0.6446, 0.878, 0.4262], ["Si", "1a", 0.656, 0.3803, 0.9258], ["Si", "1a", 0.6578, 0.7761, 0.8298], ["Si", "1a", 0.661, 0.2815, 0.3327], ["O", "1a", 0.2266, 0.668, 0.1828], ["O", "1a", 0.2336, 0.1782, 0.6967], ["O", "1a", 0.2369, 0.6387, 0.6439], ["O", "1a", 0.2502, 0.1606, 0.1336], ["O", "1a", 0.8608, 0.8371, 0.3371], ["O", "1a", 0.8718, 0.3526, 0.8314], ["O", "1a", 0.8796, 0.3053, 0.3195], ["O", "1a", 0.8802, 0.7854, 0.7993], ["N", "1a", 0.493, 0.8643, 0.2671], ["N", "1a", 0.5046, 0.3628, 0.768], ["N", "1a", 0.5114, 0.4837, 0.384], ["N", "1a", 0.5216, 0.9839, 0.8848], ["N", "1a", 0.5946, 0.1, 0.4995], ["N", "1a", 0.5939, 0.5999, 1.0015], ["N", "1a", 0.601, 0.7184, 0.6216], ["N", "1a", 0.6201, 0.2155, 0.1205]], "relaxed_in": "r²SCAN", "starting_structure": "a calculated one from the Alexandria database"}, "ground_state": {"method": "r²SCAN", "program": "dft", "energy_above_hull_meV_per_atom": 2, "magnetic_order": "none"}, "notes_on_the_results": {"notes": ["The crystal is so anisotropic that its polycrystal's shear modulus, and what follows from that, is only a rough guide."]}, "run_times": {"this_property": ["r²SCAN relaxation in a fixed cell for the elastic constants, 13 runs (28 atoms, 54 k-points): from 37 s (3 steps) to 53 s (5 steps) on 16 vCPUs (AMD EPYC), summing to 9.5 min."]}}